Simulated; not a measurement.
{"material": "an amorphous solid of 12.5% H, 87.5% Si by atoms, at 2.4 g/cm³", "nominal_atomic_percent": {"H": 12.5, "Si": 87.5}, "how_its_cells_were_made": "Learned potentials (NEPs) cooled 6 melts of about 112 atoms (starting temperature 1900 to 2000 K) at 4.4 to 280 K/ps, at the stated density. Of several coolings of each, the amorphous one of lowest energy was annealed by the learned potential PET-MAD. The amorphous ones were 4 from NEP89 and 2 from the NEP fitted to PBEsol. VASP, in r²SCAN+rVV10 without spin, then relaxed each glass's atoms at 0 K. Springs hindered gas molecules from forming while it was hot. The density is an input. So fast a quench leaves far more dangling bonds than a real film has, and the composition may really crystallise or unmix.", "cells": 6, "density": {"method": "It's an input.", "g_per_cm3": 2.4}, "pressure": {"method": "The static pressure at that density, in r²SCAN+rVV10 by our DFT code.", "known_error": "It was within 1.5 GPa of VASP's in 19 films. It depends on the quench, and isn't a prediction of a deposited film's stress.", "gpa": 5.3}, "thermal_conductivity": {"method": "Calculated by the harmonic theory of Allen and Feldman, in r²SCAN+rVV10 without spin, by our plane-wave PAW DFT code. That relaxed each cell's atoms again at its volume, to 0.003 eV/Å, and found its force constants by perturbation theory, at 500 eV and the k-point (¼, ¼, ¼). They were interpolated to 4×4×4 wavevectors, with the long-ranged forces of the Born charges. Those forces are left out in cells 2, 3, 4 and 6, where the filled and empty levels at that k-point, which may be a defect's, lie within 0.5 eV, and the levels there are smeared by 0.05 eV. A mode's diffusivity sums its couplings to the others by the heat flux, and we gave that sum's delta function a Gaussian's standard deviation of 1.1 to 1.2 meV, which is four spacings of the lower half of the modes. The modes have Bose–Einstein statistics, and the structure is frozen at every temperature. Anharmonicity, the long free paths of sound waves, any electrons' heat and a film's interfaces are left out.", "known_error": "It failed its check, and can read far too low. For 17 films of silicon nitride, silicon and carbon at room temperature, it gave a median 0.7 of the measured value, and 0.4 to 1.0 for eight in ten. It told them apart no better than one constant does. Hydrogenated silicon came out at a third of the measured value, and a bulk diamond-like carbon at under a tenth. Three carbon films read 0.8 to 1.5 at room temperature, and 0.4 to 0.9 at 100 K.", "numerical_tests": "In tests on ten networks' cells, more k-points moved the value at 300 K by 1% or less, and the Born charges' forces by up to 3%. Twice the atoms raised silicon's by 11%. VASP's force constants, with our own sum, agreed within about 1% in one cell.", "cautions": ["Some of these results are doubtful; see the notes after them."], "at_300_k_w_per_m_k": 0.708, "its_standard_error_over_the_cells": 0.006, "by_cell_at_300_k_w_per_m_k": {"1": 0.695, "2": 0.724, "3": 0.688, "4": 0.727, "5": 0.712, "6": 0.703}, "thermal_diffusivity_at_300_k_mm2_per_s": 0.392, "by_temperature_w_per_m_k": {"100 K": 0.424, "150 K": 0.554, "200 K": 0.631, "250 K": 0.678, "300 K": 0.708, "400 K": 0.742, "500 K": 0.759, "600 K": 0.769}, "notes_on_the_results": {"cautions": ["In every cell, halving or doubling the Gaussian changes the value at 100 K by 10 to 14%."]}}, "minimum_thermal_conductivity": {"method": "Cahill and Pohl's formula, for comparison, with the speeds of sound from Voigt's averages of VASP's r²SCAN+rVV10 elastic constants. For those a learned potential proposed how the ions follow a strain.", "known_error": "For 17 films, the value at 300 K was a median 0.75 of the measured one, and 0.55 to 1.5 for eight in ten. It told them apart no better than one constant does.", "longitudinal_and_transverse_speeds_km_per_s": [7.74, 4.3], "at_300_k_w_per_m_k": 1.1, "at_high_temperature_w_per_m_k": 1.4}, "thermodynamics": {"method": "Our harmonic sums over the same r²SCAN+rVV10 modes of our DFT code, at constant volume.", "known_error": "They weren't checked against measurements. They leave out anharmonicity, expansion, the glass transition and the configurational entropy.", "heat_capacity_j_per_g_k": {"100 K": 0.299, "150 K": 0.463, "200 K": 0.592, "250 K": 0.686, "300 K": 0.752, "400 K": 0.834, "500 K": 0.881, "600 K": 0.91}, "vibrational_entropy_at_300_k_j_per_k_and_mole_of_atoms": 18.8, "zero_point_energy_mev_per_atom": 78.1}, "vibrations": {"method": "Our sums over the same harmonic r²SCAN+rVV10 modes and Allen–Feldman diffusivities of our DFT code, with the cells pooled. A participation ratio is 1 where all atoms share a mode's energy equally.", "known_error": "They weren't checked against measurements. In four cells of various glasses, VASP's wavenumbers agreed within about 5 cm⁻¹ (root mean square). So small a cell describes the lowest band poorly, and overstates a localised mode's participation ratio.", "columns": ["per cent of the modes", "their mean diffusivity in mm²/s", "per cent of the conductivity at 300 K", "their mean participation ratio at Γ", "per cent of the infrared intensity at Γ, by the Born charges of cells 1 and 5"], "by_wavenumber_per_cm": {"0 to 100": [5.1, 1.127, 19.4, 0.46, 1.2], "100 to 200": [25.6, 0.51, 43.0, 0.5, 3.2], "200 to 300": [8.6, 0.609, 15.8, 0.39, 2.9], "300 to 400": [13.0, 0.337, 12.0, 0.42, 3.1], "400 to 500": [22.7, 0.145, 7.8, 0.37, 6.6], "500 to 600": [15.2, 0.059, 1.8, 0.2, 12.7], "600 to 700": [3.9, 0.018, 0.1, 0.03, 32.5], "700 to 800": [1.4, 0.008, 0.0, 0.02, 5.3], "800 to 900": [0.3, 0.0, 0.0, 0.02, 0.9], "1900 to 2000": [0.4, 0.0, 0.0, 0.01, 5.7], "2000 to 2100": [1.5, 0.001, 0.0, 0.01, 18.7], "2100 to 2200": [1.7, 0.001, 0.0, 0.01, 6.5], "2200 to 2300": [0.4, 0.0, 0.0, 0.01, 0.7]}}, "run_times": ["melt and quenches on learned NEPs in LAMMPS, and an anneal on PET-MAD-S 1.6, 6 runs (111 to 112 atoms): 4,976 to 5,110 s each on 4 vCPUs (AMD EPYC).", "r²SCAN+rVV10 relaxation, perturbation theory with a field and Allen–Feldman sums in our DFT code, 2 runs (111 to 112 atoms): 1,572 to 1,726 s each on 16 vCPUs (AMD EPYC).", "r²SCAN+rVV10 relaxation, perturbation theory and Allen–Feldman sums in our DFT code, 4 runs (111 to 112 atoms): 1,533 to 1,721 s each on 16 vCPUs (AMD EPYC)."]}